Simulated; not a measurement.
{"material": "amorphous SiO₂/largely crystalline HfO₂ with an oxide layer of 75% Zr and 25% Lu", "family": "dipole layers between amorphous silica and largely crystalline hafnia", "design": {"dopant": "Zr", "codopant": "Lu", "share": 25}, "added_cations_1e14_per_cm2": {"Lu": 1.81, "Zr": 5.44}, "method": "Learned potentials made this structure. NEP89 quenched the two films, and PET-MAD relaxed them, and then, with every mass set to 25 u, melted the middle of the stack at 5000 K, held it at 3200 K for 4.5 ps, cooled it to 1400 K in 9 ps and then to 100 K, and relaxed it. r²SCAN at 500 eV (PAW, Γ point, dipole correction) then relaxed it for up to 12 steps, towards 0.12 eV/Å. Atoms tagged 0 stayed where the potentials put them, and those tagged 2 moved as one body. The undoped stacks' and crystalline oxides' values were calculated beforehand in the DFT code, with the same PAW files. A threshold shift is the vacuum step of a blank, which is the same stack with a layer of HfO₂, less this stack's.", "check_against_measurements": "This method missed its check: for six elements, differences between mean shifts were 0.32 V off, where 0.25 was allowed and predicting no change gives 0.44. That supports a large change's direction, and not its size. The other quantities are unchecked. No measured shift was compared for Lu. No measured shift was compared for Zr.", "limits": "There is no silicon channel, gate metal or fixed charge, and the layer was put at the interface by hand. The potentials have no explicit long-range electrostatics. PET-MAD's energies favour large dipoles more than r²SCAN's do, so it probably exaggerates differences between layers. The slab's free faces can set its gap. The melt's height is fixed by an assumed volume for each oxide, which the added thickness mostly repeats.", "note": "This is one small glass. Its step scatters from glass to glass by 0.6 to 1.2 V, depending on the layer, so only the mean of many is a prediction. A state's shares are as the DFT code divides it among the atoms, and another division would give other shares.", "zero_of_the_shifts": "The blank only adds HfO₂ to HfO₂, which should shift nothing, yet its vacuum step lies 0.26 ± 0.05 V from that of the stack with no layer, for an unknown cause. So the zero of these shifts is unsure by about that much, and those from the blank were mostly more negative than the measured ones. This layer's mean shift is negative from the blank and positive from the stack with no layer, so the calculation doesn't show which way it moves a threshold.", "threshold_shift_of_all_cells_V": {"mean": -0.093, "standard_error": 0.061, "cells": 127, "mean_from_the_stack_with_no_layer": 0.165}, "r2SCAN": {"vacuum_step_hafnia_less_silica_eV": -1.069, "slab_gap_eV": 4.38, "highest_filled_state_shares": {"Si": 0.0, "O": 0.95, "Hf": 0.04, "Lu": 0.01, "Zr": 0.0}, "lowest_empty_state_shares": {"Si": 0.03, "O": 0.38, "Hf": 0.11, "Lu": 0.07, "Zr": 0.41}, "threshold_shift_V": 0.448, "largest_force_left_eV_per_angstrom": 1.123, "dopants": {"Lu": {"effective_coordination_number": 5.17, "oxygen_bond_angstrom": 2.228, "share_of_its_oxygens_on_Si": 0.5, "share_of_its_oxygens_on_Hf": 0.6}, "Zr": {"effective_coordination_number": 5.79, "oxygen_bond_angstrom": 2.105, "share_of_its_oxygens_on_Si": 0.38, "share_of_its_oxygens_on_Hf": 0.66}}, "Si_O_Si_bridges": 39, "oxygens_on_one_Si": 19, "O_O_bonds": 0}, "structure_from_the_learned_potentials": {"cell_angstrom": [10.5, 10.5, 30.0], "elements": "Si O O Si Si O O O O Si O O O Si O Si O Si O O O O Si O Si Si Si Si O O Si O O O Si Si Si Si O O O O Si O O O Si O O O O O O O O Si O O O O O O O O O Si O Si O Si O Si O O O Hf O O Hf O Hf Hf Hf O O Hf Hf O Hf O O O Hf O Hf O O O O O Hf Hf O O Hf O Hf O O O O O O Hf Hf O O Hf O O O O O Hf O Hf O O O Hf O Hf O O O Hf Hf O O Hf O O O O O O Lu O O O O Zr Zr O O Zr O Zr Lu Zr O O Zr O O O O", "tags": "01111010111010101101110001110011001101001000010100111111110111100010000121221121212121122221121111212221221111211112212212112222221221121211212111111111111111111111111", "positions_angstrom": [[6.169, 8.598, 8.867], [10.1, 9.961, 12.42], [9.53, 3.02, 10.266], [10.194, 9.62, 10.862], [6.39, 7.5, 11.58], [3.147, 6.063, 7.108], [4.874, 9.985, 15.874], [7.966, 6.501, 6.364], [5.622, 8.32, 10.393], [7.736, 7.646, 14.19], [3.653, 5.846, 18.817], [3.481, 0.656, 8.527], [7.119, 8.295, 12.812], [1.668, 5.991, 7.798], [5.305, 6.644, 12.434], [1.436, 3.488, 6.498], [3.816, 8.749, 13.566], [4.607, 8.523, 16.62], [7.749, 8.847, 9.058], [1.671, 0.467, 13.551], [4.956, 1.115, 10.568], [3.372, 6.144, 13.752], [9.06, 3.06, 6.844], [9.16, 4.525, 7.488], [2.323, 1.757, 8.715], [9.454, 3.24, 11.908], [6.516, 2.693, 13.139], [1.767, 7.553, 10.626], [2.502, 4.258, 5.485], [5.231, 5.897, 5.708], [8.455, 7.577, 9.8], [6.342, 3.814, 14.374], [0.892, 1.212, 9.236], [1.892, 6.64, 9.277], [3.816, 7.352, 12.769], [1.555, 2.052, 13.151], [6.396, 6.218, 6.851], [0.274, 10.053, 13.836], [6.425, 4.864, 7.789], [9.197, 1.808, 7.878], [9.394, 8.234, 10.87], [5.918, 7.503, 7.707], [6.14, 3.351, 7.212], [2.119, 2.193, 7.162], [5.834, 2.175, 8.281], [3.104, 2.76, 9.864], [3.899, 4.96, 6.135], [3.232, 7.62, 11.286], [10.445, 3.09, 5.904], [4.702, 3.563, 6.462], [5.967, 1.99, 16.61], [2.916, 2.251, 12.332], [1.466, 2.896, 14.522], [9.85, 4.667, 12.533], [0.952, 6.802, 11.787], [4.073, 2.345, 11.194], [5.271, 3.078, 12.076], [9.395, 0.321, 10.111], [7.493, 2.953, 6.329], [3.658, 4.032, 15.369], [7.453, 6.638, 10.693], [1.171, 9.075, 10.363], [0.165, 2.228, 12.373], [9.209, 6.753, 8.695], [0.376, 6.528, 6.877], [5.028, 0.92, 8.946], [7.539, 8.577, 15.522], [9.854, 1.72, 9.36], [5.696, 10.062, 8.446], [9.309, 6.097, 7.247], [1.32, 4.409, 7.858], [2.011, 4.122, 15.487], [7.251, 10.127, 22.697], [5.694, 8.781, 20.819], [1.997, 2.392, 24.462], [5.501, 3.763, 22.987], [8.871, 0.144, 17.068], [9.045, 0.937, 20.424], [3.753, 6.347, 24.09], [1.876, 8.746, 20.906], [2.001, 3.762, 22.99], [5.334, 10.013, 19.295], [9.0, 9.013, 22.99], [1.976, 0.952, 20.594], [5.504, 5.202, 24.513], [7.261, 2.042, 20.336], [0.217, 7.356, 20.361], [7.249, 7.601, 22.506], [0.253, 6.348, 24.09], [0.248, 7.6, 22.505], [9.001, 7.643, 24.463], [5.407, 6.228, 20.654], [9.045, 9.926, 18.928], [5.503, 10.452, 24.513], [5.044, 5.452, 14.777], [5.705, 8.479, 17.825], [7.048, 5.967, 18.902], [2.023, 3.504, 20.719], [1.998, 7.642, 24.465], [1.138, 5.394, 15.1], [2.0, 9.012, 22.991], [7.253, 6.348, 24.089], [3.746, 7.6, 22.506], [5.407, 1.022, 20.692], [0.251, 1.099, 24.088], [0.251, 10.126, 22.699], [0.19, 2.105, 20.367], [0.278, 5.952, 18.75], [7.117, 0.358, 18.991], [9.005, 6.163, 20.578], [0.247, 2.35, 22.503], [5.803, 5.042, 16.861], [8.078, 8.143, 18.496], [10.408, 1.334, 16.558], [5.394, 4.793, 19.161], [9.001, 10.451, 24.513], [3.744, 2.35, 22.504], [7.106, 6.893, 16.957], [0.253, 4.877, 22.7], [2.002, 10.451, 24.514], [1.913, 6.185, 20.622], [5.498, 2.393, 24.459], [3.621, 8.764, 19.191], [3.638, 7.212, 20.441], [2.004, 5.2, 24.515], [3.751, 1.099, 24.088], [8.998, 2.393, 24.459], [3.751, 4.876, 22.7], [5.499, 7.643, 24.461], [9.001, 3.764, 22.987], [8.908, 3.446, 20.818], [7.252, 1.1, 24.086], [3.75, 10.126, 22.7], [7.249, 3.37, 18.698], [3.727, 0.731, 18.684], [5.5, 9.014, 22.989], [3.723, 2.12, 20.396], [7.246, 2.352, 22.503], [5.5, 3.521, 20.791], [1.971, 9.952, 19.232], [9.002, 5.202, 24.513], [8.979, 8.74, 20.843], [7.252, 4.879, 22.697], [9.89, 0.435, 14.818], [1.028, 8.779, 14.482], [3.889, 3.306, 18.74], [7.016, 0.248, 15.632], [7.075, 6.263, 14.754], [0.079, 3.436, 18.893], [8.464, 5.318, 17.02], [0.388, 0.801, 18.568], [0.237, 6.164, 13.476], [9.022, 4.818, 19.01], [2.99, 8.538, 16.65], [0.336, 8.772, 18.883], [7.258, 3.55, 16.444], [9.043, 2.714, 16.216], [7.32, 7.377, 20.38], [3.775, 2.14, 16.911], [2.787, 9.716, 15.023], [7.941, 2.905, 12.358], [9.284, 7.352, 13.926], [1.877, 4.71, 19.0], [2.091, 0.804, 16.241], [5.094, 7.194, 15.849], [1.861, 3.636, 17.035], [6.572, 1.261, 13.857]]}, "structure_after_r2SCAN": {"cell_angstrom": [10.5, 10.5, 30.0], "elements": "Si O O Si Si O O O O Si O O O Si O Si O Si O O O O Si O Si Si Si Si O O Si O O O Si Si Si Si O O O O Si O O O Si O O O O O O O O Si O O O O O O O O O Si O Si O Si O Si O O O Hf O O Hf O Hf Hf Hf O O Hf Hf O Hf O O O Hf O Hf O O O O O Hf Hf O O Hf O Hf O O O O O O Hf Hf O O Hf O O O O O Hf O Hf O O O Hf O Hf O O O Hf Hf O O Hf O O O O O O Lu O O O O Zr Zr O O Zr O Zr Lu Zr O O Zr O O O O", "tags": "01111010111010101101110001110011001101001000010100111111110111100010000121221121212121122221121111212221221111211112212212112222221221121211212111111111111111111111111", "positions_angstrom": [[6.169, 8.598, 8.867], [9.966, 9.998, 12.318], [9.456, 3.006, 10.258], [10.058, 9.583, 10.776], [6.257, 7.425, 11.485], [3.147, 6.063, 7.108], [4.547, 9.681, 16.588], [7.966, 6.501, 6.364], [5.524, 8.293, 10.328], [7.532, 7.609, 14.078], [3.315, 5.905, 18.479], [3.481, 0.656, 8.527], [6.976, 8.25, 12.686], [1.668, 5.991, 7.798], [5.127, 6.597, 12.296], [1.436, 3.488, 6.498], [3.998, 8.806, 13.626], [4.101, 8.079, 17.022], [7.749, 8.847, 9.058], [1.652, 0.27, 13.419], [4.92, 1.092, 10.565], [3.198, 6.262, 13.72], [9.06, 3.06, 6.844], [9.16, 4.525, 7.488], [2.323, 1.757, 8.715], [9.39, 3.197, 11.906], [6.408, 2.647, 13.091], [1.675, 7.567, 10.596], [2.502, 4.258, 5.485], [5.231, 5.897, 5.708], [8.4, 7.533, 9.792], [6.167, 3.776, 14.294], [0.892, 1.212, 9.236], [1.892, 6.64, 9.277], [3.75, 7.448, 12.765], [1.479, 1.861, 13.056], [6.396, 6.218, 6.851], [0.265, 9.842, 13.656], [6.425, 4.864, 7.789], [9.197, 1.808, 7.878], [9.274, 8.184, 10.918], [5.918, 7.503, 7.707], [6.14, 3.351, 7.212], [2.119, 2.193, 7.162], [5.834, 2.175, 8.281], [3.082, 2.77, 9.85], [3.899, 4.96, 6.135], [3.068, 7.857, 11.36], [10.445, 3.09, 5.904], [4.702, 3.563, 6.462], [5.626, 1.914, 16.452], [2.863, 2.176, 12.311], [1.294, 2.62, 14.485], [9.795, 4.622, 12.516], [0.851, 6.708, 11.656], [4.021, 2.319, 11.17], [5.204, 3.096, 12.005], [9.327, 0.303, 10.012], [7.493, 2.953, 6.329], [3.397, 3.962, 15.217], [7.337, 6.578, 10.598], [1.016, 9.043, 10.258], [0.104, 2.138, 12.287], [9.209, 6.753, 8.695], [0.376, 6.528, 6.877], [5.028, 0.92, 8.946], [7.264, 8.533, 15.4], [9.854, 1.72, 9.36], [5.696, 10.062, 8.446], [9.309, 6.097, 7.247], [1.32, 4.409, 7.858], [1.76, 3.966, 15.331], [6.883, 10.191, 22.368], [5.121, 8.824, 20.499], [1.629, 2.455, 24.134], [5.134, 3.827, 22.658], [8.488, 0.323, 16.791], [8.694, 0.973, 20.074], [3.385, 6.41, 23.761], [1.685, 8.829, 20.519], [1.633, 3.825, 22.661], [4.966, 10.054, 18.902], [8.632, 9.077, 22.661], [1.593, 1.021, 20.31], [5.136, 5.265, 24.184], [6.918, 2.025, 20.047], [-0.123, 7.409, 20.043], [6.882, 7.665, 22.177], [-0.115, 6.412, 23.761], [-0.12, 7.664, 22.176], [8.633, 7.706, 24.134], [5.039, 6.259, 20.361], [8.729, 9.945, 18.59], [5.135, 10.515, 24.184], [4.812, 5.417, 14.721], [5.406, 7.825, 18.073], [6.823, 5.844, 18.752], [1.69, 3.575, 20.443], [1.63, 7.705, 24.136], [0.931, 5.25, 14.946], [1.632, 9.076, 22.662], [6.885, 6.412, 23.76], [3.378, 7.664, 22.178], [5.084, 1.03, 20.335], [-0.117, 1.162, 23.759], [-0.117, 10.19, 22.37], [-0.162, 2.146, 20.078], [-0.062, 5.995, 18.494], [6.767, 0.222, 18.662], [8.674, 6.268, 20.333], [-0.121, 2.413, 22.174], [5.534, 4.919, 16.709], [7.871, 8.107, 18.151], [10.185, 1.386, 16.27], [5.044, 4.835, 18.866], [8.633, 10.515, 24.184], [3.376, 2.413, 22.175], [6.858, 6.842, 16.78], [-0.115, 4.941, 22.371], [1.634, 10.514, 24.185], [1.619, 6.274, 20.304], [5.13, 2.457, 24.13], [3.239, 8.727, 18.472], [3.345, 7.333, 20.069], [1.636, 5.264, 24.186], [3.384, 1.163, 23.759], [8.63, 2.457, 24.13], [3.383, 4.94, 22.371], [5.131, 7.706, 24.132], [8.633, 3.827, 22.658], [8.565, 3.482, 20.536], [6.884, 1.163, 23.757], [3.382, 10.189, 22.371], [7.014, 3.254, 18.426], [3.355, 0.8, 18.528], [5.132, 9.077, 22.66], [3.386, 2.172, 20.123], [6.879, 2.416, 22.174], [5.162, 3.542, 20.482], [1.605, 10.075, 18.873], [8.634, 5.265, 24.184], [8.593, 8.817, 20.505], [6.884, 4.942, 22.368], [9.982, 0.097, 14.802], [1.019, 8.467, 14.074], [3.552, 3.363, 18.478], [6.578, 0.13, 15.63], [6.794, 6.248, 14.588], [-0.222, 3.484, 18.637], [8.169, 5.218, 16.816], [0.048, 0.849, 18.267], [0.137, 6.228, 13.399], [8.703, 4.842, 18.827], [2.571, 7.937, 16.307], [0.016, 8.827, 18.577], [7.056, 3.45, 16.272], [8.857, 2.739, 15.797], [6.92, 7.444, 20.025], [3.49, 2.082, 16.718], [2.664, 9.42, 15.038], [7.883, 2.822, 12.387], [9.091, 7.309, 13.899], [1.547, 4.769, 18.757], [1.975, 0.495, 16.208], [4.868, 7.122, 15.874], [1.519, 3.415, 16.836], [6.34, 1.203, 13.809]]}, "run_times": ["melt and quench of 2 cells with the learned potential PET-MAD, 64 runs (167 atoms): 2,313 to 8,141 s each on 4 vCPUs (AMD EPYC, Intel Xeon).", "r²SCAN relaxation, 128 runs (167 atoms): 123 to 738 s each on 16 vCPUs (AMD EPYC, Intel Xeon).", "HSE06 single point, 4 runs (167 atoms): 659 to 696 s each on 16 vCPUs (AMD EPYC)."]}